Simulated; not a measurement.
{"property": "XPS core-level shifts at a defect", "host": "crystalline InGaZnO₄, with Ga and Zn ordered in rows", "formula": "InGaZnO4", "space_group": "P2/m", "defect": "Y on a site of Ga", "symbol": "Y_Ga(0)", "charge": 0, "series": ["Core-level shifts of the host's atoms around a guest on a site of Ga in crystalline InGaZnO₄, with Ga and Zn ordered in rows"], "method": "Every value is calculated by DFT, and not measured, in the plane-wave PAW program VASP 6.6.1. The cell has 168 sites, on a lattice from r²SCAN in our DFT code, with one mean-value k-point, a cutoff of 410 eV, a finer grid for the density than usual and the PAW files Ga_d_GW, In_d, O, Y_sv and Zn. The start is the lowest state of this charge in an earlier search of many sites, shapes and spins, in r²SCAN and HSE06. Its relaxation is in the meta-GGA r²SCAN, as a closed shell. That state's bonds, charges and core levels are used to choose at most three atoms, within 5.5 Å of the defect. On that structure, r²SCAN, the screened hybrid HSE06 and the GGA PBEsol give each one's binding energy as the difference of two total energies (ΔSCF), without and with a whole core hole. Its electron leaves the cell, the valence electrons relax, and the atoms and the other core electrons are held. The hole has no spin, and there is no spin–orbit coupling. Such an energy holds a constant of the PAW file, so only its shift is given, from a reference in the same supercell. Our own code aligns each cell with the perfect one by its far atoms' core levels, and takes out the potential of a charged defect's images, as Kumagai and Oba's point charges (Phys. Rev. B 89, 195205) in the crystal's calculated static permittivity. Bader charges are from critic2, with the smooth valence density summed in the whole density's basins, so they can differ from all-electron ones. The warm-ups start from neutral atoms' density, which in a charged cell draws a harmless warning from VASP's mixer (BRMIX).", "definitions": "A positive shift is to a higher binding energy. It's that between two peaks of one sample, with one Fermi level, in the limit of few defects. A defect that moves the Fermi level also moves all the peaks together, which isn't counted. A charged defect's own potential is counted, with no screening by free carriers or by a nearby defect of the other sign. The initial-state part is from the Kohn–Sham core level in the ground state, and the screening part is the rest, which is negative where the electrons screen the hole better than at the reference. The final state is the one that an SCF with a closed shell reached, and there are no satellites, widths or intensities. Few atoms lie beside a dilute defect, so a shift doesn't show that its peak could be seen. A small v is a vacancy.", "lab_check": "This method missed its lab check, whose mark was a mean miss of 25%. On 36 shifts of a host's atom with one or two known bonds changed, r²SCAN's mean miss was 0.63 eV, or 56% of the measured shifts' mean size (59% in HSE06 and 52% in PBEsol). Of the 34 that were measured at 0.3 eV or more, it gave 33 the right sign and 1 almost no shift, but it gave the smaller shift of Si–H in silicon the wrong sign. All are lines of O, C, Si, Ge or As, so no metal's line was checked, and none was measured at a lone defect in a bulk crystal. They are of the same bond at a surface, at an interface or in a film, where its strain, screening and charge differ. Our shift was too large in 13 of the 14 where our defect was charged (mostly O–H), and too small in 15 of the 22 where it was neutral. On 6 shifts between two forms of a guest, mostly in heavily doped or implanted samples, r²SCAN's mean miss was 2.55 eV (89%), with every sign right. Most of that miss is from two shifts in SiO₂ between forms of opposite charge, which it made about 2.5 times too large.", "known_error": "In our tests in r²SCAN, a cell about twice as large moved 35 shifts at 16 charged defects by a mean 0.02 eV (1.5% of their mean size) and at most 0.08, and 12 shifts at 6 neutral ones by a mean 0.04 eV (6%) and at most 0.15, at a deep defect in silicon. A cutoff of 600 eV with harder PAW files for the light elements moved 20 shifts by a mean 0.01 eV (0.7%). Like atoms' core levels in the perfect cells differ by up to 0.04 eV, and mostly by under 0.01, so a shift of under 0.1 eV means little. Searching 47 defects again, with three times the random moves, found a state that was over 0.1 eV lower at 5 of their 154 stable charges (3%), all in oxides.", "notes": ["Y's own line isn't given, as this defect is the reference for Y's other forms in this crystal."], "lines": [{"line": "O 1s", "atom": "O3", "which": "the O whose bonds the defect changes most, or one of several such, which is on or near a site of its own, 2.1 Å from the nearest part of the defect", "neighbours_in_r²SCAN": "1 Ga at 1.86 Å, 2 Zn at 1.95 to 2.29 Å and 1 Y at 2.14 Å", "Bader_charge_in_r²SCAN_e": -1.33, "against": "the line of O on the same kind of site in the perfect crystal", "shift_eV": {"r²SCAN": -0.31, "HSE06": -0.31, "PBEsol": -0.29}, "shift_from_the_mean_line_of_all_its_sites_eV": {"r²SCAN": -0.04, "HSE06": -0.04, "PBEsol": -0.03}, "agreement_between_methods": "The three methods agree on the sign. They span 0.02 eV, or 7% of their mean size.", "parts_in_r²SCAN_eV": {"initial_state": -0.35, "screening": 0.04}, "alignment_and_images_included_in_r²SCAN_eV": 0.02, "reference_sites_in_r²SCAN": [{"share": 0.25, "neighbours": "2 Ga at 1.88 to 2.15 Å and 2 Zn at 1.97 to 1.98 Å", "Bader_charge_e": -1.3, "shift_from_the_mean_eV": 0.07}, {"is_this_atom's": true, "share": 0.25, "neighbours": "2 Ga at 1.89 to 1.90 Å and 2 Zn at 1.99 to 2.34 Å", "Bader_charge_e": -1.3, "shift_from_the_mean_eV": 0.27}, {"share": 0.25, "neighbours": "1 Zn at 1.98 Å and 3 In at 2.15 to 2.17 Å", "Bader_charge_e": -1.28, "shift_from_the_mean_eV": -0.24}, {"share": 0.25, "neighbours": "1 Ga at 1.94 Å and 3 In at 2.21 to 2.23 Å", "Bader_charge_e": -1.3, "shift_from_the_mean_eV": -0.1}]}, {"line": "Ga 2p", "atom": "Ga21", "which": "of the Ga at and around the defect, the one with the largest initial-state shift, which is on or near a site of its own, 4.6 Å from the nearest part of the defect", "neighbours_in_r²SCAN": "5 O at 1.86 to 2.20 Å", "Bader_charge_in_r²SCAN_e": 1.93, "against": "the line of Ga in the perfect crystal", "shift_eV": {"r²SCAN": -0.09, "HSE06": -0.09, "PBEsol": -0.08}, "agreement_between_methods": "The three methods agree that it's within 0.1 eV of zero. They span 0.01 eV.", "parts_in_r²SCAN_eV": {"initial_state": -0.09, "screening": 0.0}, "alignment_and_images_included_in_r²SCAN_eV": 0.02, "reference_sites_in_r²SCAN": [{"neighbours": "5 O at 1.88 to 2.15 Å", "Bader_charge_e": 1.93}]}], "structure_in_r²SCAN": {"shape": "One Y lies on a 5-fold site of Ga, with 5 O at 2.13 to 2.29 Å.", "largest_force_eV_per_Å": 0.03, "triplet_above_the_closed_shell_at_this_structure_and_k_point_eV": 2.64, "nearest_and_most_shifted_atoms": {"columns": "atom, x, y and z (Å from the defect's middle), Bader charge (e), and initial-state shift (eV; Ga 2p, In 3d, O 1s and Zn 2p) from its own site in the perfect crystal, or for one of the defect's own atoms from its reference", "rows": ["Y1 0.000 0.000 0.000 +2.18 –", "O2 1.813 1.046 -0.400 -1.33 -0.30", "O3 -1.805 1.111 -0.276 -1.33 -0.35", "O4 0.060 -2.118 -0.287 -1.33 -0.35", "O5 0.013 0.013 2.154 -1.35 -0.22", "O6 0.067 0.039 -2.293 -1.35 -0.11", "Ga7 1.698 0.981 -2.492 +1.93 -0.05", "Zn8 -1.687 0.987 -2.559 +1.33 +0.02", "Zn9 0.008 -1.958 -2.562 +1.33 +0.02", "Zn10 -1.685 -2.918 0.086 +1.32 +0.02", "Zn11 -3.372 0.004 0.092 +1.32 +0.03", "Ga12 1.708 -2.920 0.006 +1.92 -0.07", "Ga13 -1.677 2.940 0.015 +1.92 -0.07", "Zn14 3.385 0.017 0.105 +1.32 +0.04", "Zn15 1.708 2.924 0.099 +1.32 +0.03", "In16 0.020 -1.908 3.174 +1.94 +0.00", "O17 -1.609 2.931 -2.205 -1.30 -0.15", "O18 1.735 -2.859 -2.215 -1.31 -0.15", "O19 1.609 2.873 -2.313 -1.30 -0.12", "O20 3.291 -0.040 -2.322 -1.30 -0.13", "Ga21 3.308 -1.910 -2.496 +1.93 -0.09"]}, "primitive_cell_Å": ["6.6346 0.0248 0.0275", "-1.6479 2.8543 0.0000", "1.6985 0.9806 8.6074"], "supercell_matrix": [[-2, -3, 1], [0, 3, -1], [-1, -3, -1]], "nearest_image_Å": 13.2}, "run_times": ["r²SCAN relaxation in VASP, with core levels and a triplet's single point (168 atoms): 1,459 s on 16 vCPUs (AMD EPYC).", "r²SCAN relaxation of the perfect cell in VASP, with core levels (168 atoms): 1,183 s on 16 vCPUs (AMD EPYC).", "r²SCAN single point in VASP, and its Bader charges in critic2, 2 runs (168 atoms): 760 to 843 s each on 16 vCPUs (AMD EPYC, Intel Xeon).", "r²SCAN single points without a core hole and with each, in VASP, from a semilocal warm-up, 3 runs (168 atoms): 829 to 2,516 s each on 16 vCPUs (AMD EPYC, Intel Xeon).", "HSE06 single point without a core hole, in VASP, from a semilocal warm-up, 2 runs (168 atoms): 3,617 to 3,777 s each on 16 vCPUs (AMD EPYC).", "HSE06 single point with a core hole, in VASP, from a semilocal warm-up, 7 runs (168 atoms): 2,214 to 3,359 s each on 16 vCPUs (AMD EPYC, Intel Xeon).", "PBEsol single points without a core hole and with each, in VASP, from a semilocal warm-up, 3 runs (168 atoms): 487 to 3,202 s each on 16 vCPUs (AMD EPYC).", "PBEsol single point without a core hole, in VASP, from a semilocal warm-up (168 atoms): 293 s on 16 vCPUs (AMD EPYC)."]}